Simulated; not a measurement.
{"material": "NiGe on 6H-SiC(000-1)", "family": "contacts to silicon carbide", "design": {"semiconductor": "6H-SiC", "face": "(000-1)", "contact": "NiGe"}, "name": "NiGe on 6H-SiC(000-1)", "semiconductor": "6H-SiC", "semiconductor_face": "(000-1)", "contact": "NiGe", "contact_structure": "MnP type", "contact_space_group": "Pnma", "spin": "none, so any magnetic order is left out", "terminating_element": null, "segregated_element": null, "method": "Periodic cells of alternating semiconductor and contact, each with two interfaces and its own orientation of the contact, which takes the strain. The learned potential PET-MAD chose each cell's endings and arrangement. Our DFT code then relaxed all but the semiconductor's middle in r²SCAN (PAW, 480 eV). A barrier joins r²SCAN's Fermi level to the bulk's HSE06 band edges through the electrostatic potential in that middle, with spin–orbit coupling in the valence edge. It is the named face's, and the interface energy is the mean of that face's and the opposite one's. The interface energy is against the bulk semiconductor and the strained contact, whose strain energy is the learned potential's, at the chemical potentials given, which are in the middle of any range that is left free, and against the pure element for any added atoms. That with no reservoir has each cell at the potentials that favour it least, of those that the two crystals allow. A relaxation has settled once its forces are under 0.12 eV/Å and the next step promises under 0.03 eV, or once they are under 0.35 eV/Å and two steps have gained under 0.03 eV.", "check_against_measurements": {"summary": "This method failed its comparison with measurements on such contacts. Against 8 published barriers of cleanly laid or reacted contacts on bare 6H-SiC, it was 0.39 eV off (root mean square), and 0.18 eV too high on average. Seven more, on oxygen-covered 3C-SiC, were 0.71 eV too low. Over all 15, the difference between two contacts was 0.51 eV off, which is worse than the 0.41 eV of predicting none, and had the right sign in only 12 of 23 pairs that differ by 0.2 eV or more. Most compounds, and interface energies, are unchecked. The calculated gaps are 0.11 to 0.14 eV under the measured ones in Hara's thesis (Kyoto University). So these values are this method's, and aren't known to be a real contact's.", "properties": {}}, "notes": ["on this polar face the barrier is rough, as the potential's slope in the semiconductor's middle is followed in a straight line to the face", "every interface is clean and at 0 K; the search lets the outer 3 to 4 Å of each crystal mix, which for a reactive metal can take up most or all of the contact, as that may be only 11 Å thick", "the search is short and can miss the lowest arrangement, and the barriers have no image lowering or band bending", "the k-mesh is shifted to leave out the zone's centre, so states at a band's very edge aren't sampled; a negative barrier means that the Fermi level lies in the band, and its size is rough", "VASP supplied the band edges' small steps from the k-mesh to the true extrema, and the spin–orbit shift", "the search could add or remove outer atoms, so the element that meets the contact needn't be the one that usually ends this face"], "electron_barrier_eV": 1.66, "hole_barrier_eV": 1.25, "hse06_band_gap_eV": 2.91, "interface_energy_J_per_m2": 1.71, "interface_energy_with_no_reservoir_J_per_m2": 2.06, "values_are": "means over the cells", "cells_without_a_result": 0, "barrier_standard_error_eV": 0.59, "barrier_standard_error_is": "from these cells' scatter", "chemical_potentials_against_the_elements_eV": {"Si": -0.36, "C": -0.36, "Ni": -0.26, "Ge": -0.26}, "cells": [{"contact_face": "(100)", "contact_strains_percent": [6.0, 3.0], "area_angstrom2": 65.6, "formula": "C64Ge36Ni45Si72", "electron_barrier_eV": 1.07, "hole_barrier_eV": 1.84, "interface_energy_J_per_m2": 1.77, "rough_electron_barrier_at_the_opposite_face_eV": 1.37, "k_mesh": [4, 4, 1], "largest_force_eV_per_angstrom": 0.043, "relaxation_settled": true, "thickest_mixed_layer_angstrom": 0.0, "contact_atoms": 81, "contact_atoms_over_3.6_angstrom_from_the_semiconductors": 56, "structure_from_the_learned_potential": {"lattice_angstrom": [[6.153, 0.0, 0.0], [0.0, 10.658, 0.0], [0.949, 4.567, 38.55]], "species": ["Ni", "Ni", "Ni", "Ni", "Ni", "Ni", "Ge", "Ge", "Ge", "Ge", "Ge", "Ge", "Ni", "Ni", "Ni", "Ni", "Ni", "Ni", "Ni", "Ni", "Si", "Si", "Si", "Si", "Si", "Si", "Si", "Si", "C", "C", "C", "C", "C", "C", "C", "C", "Si", "Si", "Si", "Si", "Si", "Si", "Si", "Si", "C", "C", "C", "C", "C", "C", "C", "C", "Si", "Si", "Si", "Si", "Si", "Si", "Si", "Si", "C", "C", "C", "C", "C", "C", "C", "C", "Si", "Si", "Si", "Si", "Si", "Si", "Si", "Si", "C", "C", "C", "C", "C", "C", "C", "C", "Si", "Si", "Si", "Si", "Si", "Si", "Si", "Si", "C", "C", "C", "C", "C", "C", "C", "C", "Si", "Si", "Si", "Si", "Si", "Si", "Si", "Si", "C", "C", "C", "C", "C", "C", "C", "C", "Si", "Si", "Si", "Si", "Si", "Si", "Si", "Si", "C", "C", "C", "C", "C", "C", "C", "C", "Si", "Si", "Si", "Si", "Si", "Si", "Si", "Si", "C", "C", "C", "C", "C", "C", "C", "C", "Si", "Si", "Si", "Si", "Si", "Si", "Si", "Si", "Ni", "Ni", "Ni", "Ni", "Ni", "Ni", "Ni", "Ge", "Ge", "Ge", "Ge", "Ge", "Ge", "Ni", "Ni", "Ni", "Ni", "Ni", "Ni", "Ge", "Ge", "Ge", "Ge", "Ge", "Ge", "Ni", "Ni", "Ni", "Ni", "Ni", "Ni", "Ge", "Ge", "Ge", "Ge", "Ge", "Ge", "Ni", "Ni", "Ni", "Ni", "Ni", "Ni", "Ge", "Ge", "Ge", "Ge", "Ge", "Ge", "Ni", "Ni", "Ni", "Ni", "Ni", "Ni", "Ge", "Ge", "Ge", "Ge", "Ge", "Ge"], "cartesian_positions_angstrom": [[3.819, 7.081, -14.931], [0.439, 1.815, -14.858], [3.945, -0.009, -14.8], [0.32, 5.32, -14.817], [4.095, 3.579, -14.797], [0.258, 8.881, -14.799], [2.476, 8.859, -13.934], [2.564, 5.192, -13.853], [2.887, 1.855, -13.759], [5.998, 0.109, -13.242], [5.547, 7.117, -13.258], [6.115, 3.516, -13.172], [4.542, 9.156, -12.763], [4.622, 5.078, -12.72], [3.09, 7.096, -12.564], [1.064, 1.769, -12.357], [2.641, 10.567, -12.35], [0.935, 5.676, -12.281], [0.86, 8.62, -12.23], [2.813, 3.578, -11.998], [4.576, 9.729, -10.522], [4.607, 4.494, -10.478], [2.985, 1.736, -10.468], [0.067, 7.058, -10.398], [6.154, 1.792, -10.384], [3.08, 7.125, -10.361], [1.634, 9.805, -10.363], [1.469, 4.474, -10.343], [0.028, 8.885, -9.877], [4.585, 0.88, -9.878], [3.06, 3.558, -9.83], [4.639, 6.241, -9.756], [6.098, 3.568, -9.755], [1.566, 6.219, -9.671], [3.109, 8.88, -9.689], [1.507, 0.895, -9.682], [4.598, 0.882, -7.931], [0.014, 8.881, -7.911], [3.069, 3.552, -7.907], [6.132, 3.56, -7.871], [4.629, 6.221, -7.868], [3.095, 8.886, -7.84], [1.529, 0.895, -7.829], [1.546, 6.218, -7.814], [6.134, 10.653, -7.271], [4.598, 2.655, -7.275], [3.093, 5.32, -7.247], [1.53, 2.681, -7.253], [4.638, 7.996, -7.247], [1.542, 8.005, -7.236], [3.08, 0.008, -7.24], [6.154, 5.327, -7.228], [6.152, 5.327, -5.343], [1.539, 8.001, -5.345], [-0.009, -0.002, -5.363], [1.537, 2.672, -5.354], [3.085, 5.324, -5.35], [4.626, 7.995, -5.351], [3.082, 10.663, -5.35], [4.61, 2.659, -5.365], [4.617, 6.219, -4.716], [6.155, 8.886, -4.715], [4.616, 0.89, -4.72], [6.147, 3.549, -4.722], [1.542, 6.217, -4.72], [3.083, 8.884, -4.721], [1.534, 0.889, -4.729], [3.078, 3.55, -4.72], [4.615, 6.217, -2.831], [6.153, 8.882, -2.831], [4.615, 0.888, -2.831], [6.153, 3.553, -2.831], [1.538, 6.217, -2.831], [3.077, 8.882, -2.831], [1.538, 0.888, -2.831], [3.077, 3.553, -2.831], [3.077, 7.105, -2.204], [4.615, 9.77, -2.204], [3.077, 1.776, -2.204], [4.615, 4.441, -2.204], [6.153, 7.105, -2.204], [1.538, 9.77, -2.204], [6.153, 1.776, -2.204], [1.538, 4.441, -2.204], [3.077, 7.105, -0.317], [4.615, 9.77, -0.317], [3.077, 1.776, -0.317], [4.615, 4.441, -0.317], [6.153, 7.105, -0.317], [1.538, 9.77, -0.317], [6.153, 1.776, -0.317], [1.538, 4.441, -0.317], [6.153, 5.329, 0.307], [1.538, 7.993, 0.307], [0.0, 0.0, 0.307], [1.538, 2.664, 0.307], [3.077, 5.329, 0.307], [4.615, 7.993, 0.307], [3.077, 10.658, 0.307], [4.615, 2.664, 0.307], [6.153, 5.329, 2.2], [1.538, 7.993, 2.2], [0.0, 0.0, 2.2], [1.538, 2.664, 2.2], [3.077, 5.329, 2.2], [4.615, 7.993, 2.2], [3.077, 10.658, 2.2], [4.615, 2.664, 2.2], [3.077, 7.105, 2.831], [4.615, 9.77, 2.831], [3.077, 1.776, 2.831], [4.615, 4.441, 2.831], [6.153, 7.105, 2.831], [1.538, 9.77, 2.831], [6.153, 1.776, 2.831], [1.538, 4.441, 2.831], [3.076, 7.103, 4.72], [4.605, 9.771, 4.715], [3.079, 1.772, 4.724], [4.617, 4.44, 4.707], [6.148, 7.1, 4.717], [1.536, 9.77, 4.706], [6.159, 1.768, 4.722], [1.546, 4.442, 4.718], [4.61, 6.203, 5.357], [6.15, 8.885, 5.316], [4.616, 0.889, 5.369], [6.155, 3.553, 5.326], [1.538, 6.219, 5.362], [3.061, 8.882, 5.34], [1.546, 0.876, 5.368], [3.091, 3.552, 5.351], [6.136, 8.882, 7.183], [0.009, 3.561, 7.194], [3.1, 3.549, 7.238], [3.053, 8.873, 7.228], [1.526, 6.228, 7.255], [4.622, 0.887, 7.265], [4.605, 6.203, 7.257], [1.56, 0.867, 7.274], [4.597, 7.982, 7.766], [1.552, 2.66, 7.789], [0.004, 10.649, 7.87], [6.149, 5.331, 7.874], [1.501, 8.011, 7.88], [3.056, 5.315, 7.897], [4.653, 2.673, 7.895], [3.101, 10.636, 7.91], [1.381, 2.975, 9.601], [4.743, 8.236, 9.61], [1.065, 8.107, 9.745], [6.073, 10.503, 9.757], [0.202, 5.088, 9.751], [3.35, 10.258, 9.777], [2.909, 5.212, 9.796], [4.868, 2.732, 9.806], [3.818, 6.926, 11.102], [2.941, 2.842, 11.105], [0.773, 1.552, 11.134], [4.615, 4.586, 11.113], [1.509, 6.4, 11.108], [1.58, 9.831, 11.13], [4.594, 0.918, 11.124], [5.686, 6.388, 12.224], [5.608, 9.79, 12.409], [5.588, 2.917, 12.477], [2.68, 0.901, 12.456], [2.469, 8.145, 12.553], [2.571, 4.672, 12.588], [4.657, 8.003, 13.584], [1.524, 2.708, 13.574], [4.836, 1.009, 13.642], [4.769, 4.749, 13.678], [1.436, 9.977, 13.682], [1.31, 6.356, 13.714], [3.51, 6.351, 14.84], [3.623, 9.889, 14.724], [3.647, 2.813, 14.713], [0.525, 4.525, 15.074], [0.463, 8.161, 15.046], [0.543, 1.03, 15.117], [4.429, 4.538, 16.153], [4.416, 8.158, 16.14], [4.457, 1.023, 16.132], [1.649, 6.361, 16.212], [1.745, 9.882, 16.182], [1.767, 2.803, 16.16], [5.614, 6.347, 17.219], [5.663, 9.905, 17.22], [5.672, 2.794, 17.216], [2.567, 4.578, 17.614], [2.567, 8.118, 17.625], [2.586, 1.019, 17.607], [4.821, 4.568, 18.652], [4.822, 8.124, 18.641], [4.827, 1.026, 18.644], [1.33, 6.345, 18.701], [1.346, 9.909, 18.696], [1.344, 2.794, 18.698], [3.589, 6.347, 19.707], [3.589, 9.892, 19.713], [3.577, 2.803, 19.734], [0.504, 4.578, 20.144], [0.51, 8.117, 20.132], [0.51, 1.019, 20.138], [4.398, 4.598, 21.18], [4.419, 8.106, 21.164], [4.387, 1.012, 21.144], [1.771, 6.35, 21.203], [1.757, 9.883, 21.204], [1.732, 2.808, 21.22], [5.668, 6.342, 22.27], [5.653, 9.895, 22.184], [5.613, 2.801, 22.201], [2.572, 4.572, 22.681], [2.621, 8.13, 22.667], [2.512, 1.01, 22.636]]}, "structure_relaxed_in_r2scan": {"lattice_angstrom": [[6.153, 0.0, 0.0], [0.0, 10.658, 0.0], [0.943, 4.612, 38.5]], "species": ["Ni", "Ni", "Ni", "Ni", "Ni", "Ni", "Ge", "Ge", "Ge", "Ge", "Ge", "Ge", "Ni", "Ni", "Ni", "Ni", "Ni", "Ni", "Ni", "Ni", "Si", "Si", "Si", "Si", "Si", "Si", "Si", "Si", "C", "C", "C", "C", "C", "C", "C", "C", "Si", "Si", "Si", "Si", "Si", "Si", "Si", "Si", "C", "C", "C", "C", "C", "C", "C", "C", "Si", "Si", "Si", "Si", "Si", "Si", "Si", "Si", "C", "C", "C", "C", "C", "C", "C", "C", "Si", "Si", "Si", "Si", "Si", "Si", "Si", "Si", "C", "C", "C", "C", "C", "C", "C", "C", "Si", "Si", "Si", "Si", "Si", "Si", "Si", "Si", "C", "C", "C", "C", "C", "C", "C", "C", "Si", "Si", "Si", "Si", "Si", "Si", "Si", "Si", "C", "C", "C", "C", "C", "C", "C", "C", "Si", "Si", "Si", "Si", "Si", "Si", "Si", "Si", "C", "C", "C", "C", "C", "C", "C", "C", "Si", "Si", "Si", "Si", "Si", "Si", "Si", "Si", "C", "C", "C", "C", "C", "C", "C", "C", "Si", "Si", "Si", "Si", "Si", "Si", "Si", "Si", "Ni", "Ni", "Ni", "Ni", "Ni", "Ni", "Ni", "Ge", "Ge", "Ge", "Ge", "Ge", "Ge", "Ni", "Ni", "Ni", "Ni", "Ni", "Ni", "Ge", "Ge", "Ge", "Ge", "Ge", "Ge", "Ni", "Ni", "Ni", "Ni", "Ni", "Ni", "Ge", "Ge", "Ge", "Ge", "Ge", "Ge", "Ni", "Ni", "Ni", "Ni", "Ni", "Ni", "Ge", "Ge", "Ge", "Ge", "Ge", "Ge", "Ni", "Ni", "Ni", "Ni", "Ni", "Ni", "Ge", "Ge", "Ge", "Ge", "Ge", "Ge"], "cartesian_positions_angstrom": [[3.829, 7.041, -14.928], [0.481, 1.765, -14.881], [3.93, -0.036, -14.81], [0.321, 5.29, -14.862], [4.066, 3.532, -14.812], [0.261, 8.816, -14.824], [2.485, 8.803, -13.933], [2.551, 5.159, -13.872], [2.856, 1.82, -13.771], [5.991, 0.056, -13.268], [5.57, 7.074, -13.221], [6.076, 3.449, -13.211], [4.54, 9.102, -12.767], [4.599, 5.029, -12.737], [3.079, 7.04, -12.546], [1.045, 1.722, -12.379], [2.649, 10.54, -12.393], [0.896, 5.531, -12.336], [0.87, 8.635, -12.243], [2.83, 3.499, -11.99], [4.58, 9.731, -10.528], [4.628, 4.506, -10.48], [2.986, 1.738, -10.451], [0.07, 7.068, -10.399], [6.158, 1.804, -10.403], [3.07, 7.134, -10.353], [1.63, 9.819, -10.375], [1.471, 4.496, -10.355], [0.026, 8.893, -9.86], [4.589, 0.882, -9.878], [3.068, 3.573, -9.845], [4.641, 6.25, -9.759], [6.109, 3.572, -9.752], [1.568, 6.233, -9.658], [3.104, 8.891, -9.695], [1.506, 0.897, -9.676], [4.6, 0.885, -7.932], [0.017, 8.884, -7.906], [3.074, 3.557, -7.914], [6.135, 3.563, -7.876], [4.631, 6.227, -7.871], [3.096, 8.892, -7.842], [1.531, 0.896, -7.83], [1.545, 6.223, -7.811], [6.135, 10.657, -7.265], [4.6, 2.657, -7.275], [3.093, 5.323, -7.247], [1.534, 2.683, -7.254], [4.638, 8.0, -7.244], [1.545, 8.008, -7.23], [3.081, 0.011, -7.234], [6.153, 5.329, -7.223], [6.152, 5.329, -5.342], [1.539, 8.003, -5.344], [-0.01, -0.001, -5.36], [1.538, 2.675, -5.357], [3.084, 5.326, -5.351], [4.625, 7.997, -5.35], [3.082, 10.664, -5.348], [4.608, 2.662, -5.366], [4.616, 6.221, -4.714], [6.155, 8.887, -4.713], [4.616, 0.893, -4.718], [6.148, 3.551, -4.721], [1.542, 6.22, -4.718], [3.082, 8.886, -4.717], [1.534, 0.892, -4.727], [3.077, 3.554, -4.718], [4.615, 6.217, -2.831], [6.153, 8.882, -2.831], [4.615, 0.888, -2.831], [6.153, 3.553, -2.831], [1.538, 6.217, -2.831], [3.077, 8.882, -2.831], [1.538, 0.888, -2.831], [3.077, 3.553, -2.831], [3.077, 7.105, -2.204], [4.615, 9.77, -2.204], [3.077, 1.776, -2.204], [4.615, 4.441, -2.204], [6.153, 7.105, -2.204], [1.538, 9.77, -2.204], [6.153, 1.776, -2.204], [1.538, 4.441, -2.204], [3.077, 7.105, -0.317], [4.615, 9.77, -0.317], [3.077, 1.776, -0.317], [4.615, 4.441, -0.317], [6.153, 7.105, -0.317], [1.538, 9.77, -0.317], [6.153, 1.776, -0.317], [1.538, 4.441, -0.317], [6.153, 5.329, 0.307], [1.538, 7.993, 0.307], [0.0, 0.0, 0.307], [1.538, 2.664, 0.307], [3.077, 5.329, 0.307], [4.615, 7.993, 0.307], [3.077, 10.658, 0.307], [4.615, 2.664, 0.307], [6.153, 5.329, 2.2], [1.538, 7.993, 2.2], [0.0, 0.0, 2.2], [1.538, 2.664, 2.2], [3.077, 5.329, 2.2], [4.615, 7.993, 2.2], [3.077, 10.658, 2.2], [4.615, 2.664, 2.2], [3.077, 7.105, 2.831], [4.615, 9.77, 2.831], [3.077, 1.776, 2.831], [4.615, 4.441, 2.831], [6.153, 7.105, 2.831], [1.538, 9.77, 2.831], [6.153, 1.776, 2.831], [1.538, 4.441, 2.831], [3.074, 7.104, 4.723], [4.599, 9.771, 4.72], [3.076, 1.771, 4.729], [4.615, 4.441, 4.707], [6.147, 7.098, 4.722], [1.532, 9.772, 4.709], [6.157, 1.766, 4.727], [1.547, 4.442, 4.722], [4.608, 6.2, 5.356], [6.145, 8.885, 5.32], [4.613, 0.888, 5.371], [6.152, 3.553, 5.324], [1.539, 6.217, 5.366], [3.053, 8.881, 5.343], [1.543, 0.874, 5.371], [3.093, 3.551, 5.356], [6.125, 8.874, 7.186], [0.009, 3.56, 7.19], [3.106, 3.549, 7.246], [3.036, 8.874, 7.235], [1.528, 6.228, 7.266], [4.616, 0.883, 7.273], [4.607, 6.203, 7.255], [1.556, 0.862, 7.281], [4.577, 7.978, 7.762], [1.553, 2.658, 7.78], [-0.006, 10.642, 7.876], [6.153, 5.328, 7.872], [1.483, 8.004, 7.895], [3.064, 5.314, 7.915], [4.66, 2.669, 7.906], [3.095, 10.634, 7.923], [1.396, 2.976, 9.582], [4.696, 8.196, 9.613], [0.99, 8.094, 9.758], [6.063, 10.53, 9.763], [0.228, 5.086, 9.745], [3.367, 10.235, 9.796], [2.976, 5.236, 9.822], [4.885, 2.724, 9.812], [3.885, 6.897, 11.208], [2.962, 2.89, 11.08], [0.765, 1.592, 11.112], [4.686, 4.584, 11.128], [1.54, 6.392, 11.097], [1.532, 9.83, 11.116], [4.614, 0.924, 11.13], [5.77, 6.358, 12.312], [5.634, 9.853, 12.52], [5.567, 2.873, 12.539], [2.656, 0.878, 12.341], [2.472, 8.178, 12.515], [2.571, 4.659, 12.593], [4.628, 8.005, 13.574], [1.569, 2.676, 13.536], [4.666, 1.029, 13.654], [4.693, 4.726, 13.661], [1.516, 9.98, 13.681], [1.462, 6.373, 13.709], [3.558, 6.349, 14.928], [3.627, 9.875, 14.77], [3.642, 2.831, 14.808], [0.55, 4.544, 14.955], [0.511, 8.169, 14.966], [0.497, 1.002, 15.027], [4.562, 4.562, 16.136], [4.525, 8.159, 16.116], [4.487, 0.993, 16.131], [1.591, 6.363, 16.184], [1.687, 9.896, 16.173], [1.651, 2.787, 16.104], [5.625, 6.357, 17.278], [5.67, 9.914, 17.241], [5.658, 2.768, 17.219], [2.586, 4.571, 17.484], [2.584, 8.116, 17.53], [2.558, 1.032, 17.539], [4.791, 4.545, 18.623], [4.788, 8.148, 18.614], [4.766, 1.027, 18.616], [1.417, 6.335, 18.661], [1.401, 9.891, 18.667], [1.392, 2.823, 18.641], [3.62, 6.346, 19.678], [3.596, 9.895, 19.71], [3.574, 2.807, 19.698], [0.525, 4.576, 20.078], [0.53, 8.108, 20.064], [0.515, 1.035, 20.036], [4.428, 4.594, 21.134], [4.467, 8.1, 21.118], [4.396, 1.031, 21.096], [1.76, 6.346, 21.149], [1.716, 9.904, 21.147], [1.712, 2.789, 21.157], [5.682, 6.343, 22.209], [5.632, 9.91, 22.125], [5.608, 2.803, 22.15], [2.555, 4.557, 22.603], [2.608, 8.146, 22.579], [2.51, 1.011, 22.59]]}}, {"contact_face": "(010)", "contact_strains_percent": [6.0, 0.4], "area_angstrom2": 32.8, "formula": "C36Ge16Ni17Si36", "electron_barrier_eV": 2.26, "hole_barrier_eV": 0.65, "interface_energy_J_per_m2": 1.65, "rough_electron_barrier_at_the_opposite_face_eV": 1.02, "k_mesh": [6, 4, 1], "largest_force_eV_per_angstrom": 0.118, "relaxation_settled": true, "thickest_mixed_layer_angstrom": 0.0, "contact_atoms": 33, "contact_atoms_over_3.6_angstrom_from_the_semiconductors": 22, "structure_from_the_learned_potential": {"lattice_angstrom": [[4.615, 2.664, 0.0], [-3.077, 5.329, 0.0], [0.179, -1.693, 36.471]], "species": ["Ge", "Ge", "Ni", "Ni", "Ni", "Ni", "Ge", "Ge", "Ni", "Si", "Si", "Si", "Si", "C", "C", "C", "C", "Si", "Si", "Si", "Si", "C", "C", "C", "C", "Si", "Si", "Si", "Si", "C", "C", "C", "C", "Si", "Si", "Si", "Si", "C", "C", "C", "C", "Si", "Si", "Si", "Si", "C", "C", "C", "C", "Si", "Si", "Si", "Si", "C", "C", "C", "C", "Si", "Si", "Si", "Si", "C", "C", "C", "C", "Si", "Si", "Si", "Si", "C", "C", "C", "C", "Si", "Si", "Si", "Si", "C", "C", "C", "C", "Ge", "Ge", "Ni", "Ni", "Ni", "Ge", "Ni", "Ge", "Ni", "Ge", "Ni", "Ge", "Ge", "Ni", "Ge", "Ni", "Ni", "Ge", "Ni", "Ge", "Ge", "Ni", "Ge", "Ni"], "cartesian_positions_angstrom": [[-0.742, 5.321, -14.344], [2.698, 4.696, -14.289], [0.081, 0.606, -14.298], [2.066, 2.449, -14.294], [-1.696, 3.797, -12.778], [0.929, 4.695, -12.775], [0.716, 7.109, -12.701], [0.245, 2.482, -12.688], [-1.34, 6.086, -12.017], [1.489, 4.474, -10.5], [-1.537, 4.375, -10.432], [0.008, 1.791, -10.348], [3.097, 1.799, -10.336], [3.05, 3.589, -9.816], [-1.537, 6.198, -9.782], [1.534, 6.217, -9.736], [0.006, 3.555, -9.735], [3.067, 3.567, -7.89], [1.54, 6.217, -7.863], [0.004, 3.555, -7.862], [-1.533, 6.207, -7.871], [4.609, 2.674, -7.264], [1.544, 2.66, -7.26], [-1.537, 2.666, -7.245], [0.002, 5.33, -7.243], [-1.536, 2.664, -5.349], [0.001, 5.331, -5.348], [-0.002, 0.005, -5.357], [1.542, 2.663, -5.355], [1.54, 6.22, -4.724], [1.537, 0.888, -4.723], [3.076, 3.553, -4.722], [0.003, 3.552, -4.724], [1.538, 6.217, -2.831], [1.538, 0.888, -2.831], [3.077, 3.553, -2.831], [0.0, 3.553, -2.831], [0.0, 7.105, -2.204], [0.0, 1.776, -2.204], [1.538, 4.441, -2.204], [-1.538, 4.441, -2.204], [0.0, 7.105, -0.317], [0.0, 1.776, -0.317], [1.538, 4.441, -0.317], [-1.538, 4.441, -0.317], [-1.538, 2.664, 0.307], [0.0, 5.329, 0.307], [0.0, 0.0, 0.307], [1.538, 2.664, 0.307], [-1.538, 2.664, 2.2], [0.0, 5.329, 2.2], [0.0, 0.0, 2.2], [1.538, 2.664, 2.2], [0.0, 7.105, 2.831], [0.0, 1.776, 2.831], [1.538, 4.441, 2.831], [-1.538, 4.441, 2.831], [0.0, 7.102, 4.725], [0.0, 1.774, 4.727], [1.538, 4.439, 4.727], [-1.539, 4.439, 4.725], [1.538, 6.216, 5.347], [1.54, 0.885, 5.347], [3.076, 3.549, 5.348], [-0.002, 3.551, 5.348], [3.077, 3.545, 7.25], [-0.003, 3.552, 7.25], [-1.536, 6.211, 7.25], [1.538, 6.217, 7.25], [3.072, 5.32, 7.855], [1.531, 2.659, 7.856], [0.004, 0.001, 7.863], [0.006, 5.327, 7.864], [3.046, 5.323, 9.764], [1.522, 2.634, 9.765], [-3.046, 5.324, 9.794], [0.014, 5.351, 9.794], [-0.015, 3.536, 10.336], [3.06, 3.541, 10.336], [1.556, 6.228, 10.394], [-1.517, 6.22, 10.396], [2.918, 3.028, 12.244], [-0.529, 3.675, 12.245], [1.768, 6.812, 12.324], [-0.909, 6.115, 12.328], [1.1, 2.933, 13.849], [0.806, 5.377, 13.827], [3.093, 4.811, 13.846], [0.443, 0.669, 13.828], [1.812, 6.895, 15.457], [2.846, 3.067, 15.529], [-0.811, 6.109, 15.455], [-0.536, 3.588, 15.53], [0.508, 0.627, 17.144], [3.066, 4.781, 17.186], [0.803, 5.446, 17.142], [1.066, 2.917, 17.169], [1.812, 6.902, 18.817], [2.823, 3.054, 18.854], [-0.804, 6.097, 18.82], [-0.538, 3.576, 18.851], [0.499, 0.631, 20.479], [3.062, 4.779, 20.527], [0.802, 5.456, 20.491], [1.076, 2.924, 20.555]]}, "structure_relaxed_in_r2scan": {"lattice_angstrom": [[4.615, 2.664, 0.0], [-3.077, 5.329, 0.0], [0.129, -1.72, 36.469]], "species": ["Ge", "Ge", "Ni", "Ni", "Ni", "Ni", "Ge", "Ge", "Ni", "Si", "Si", "Si", "Si", "C", "C", "C", "C", "Si", "Si", "Si", "Si", "C", "C", "C", "C", "Si", "Si", "Si", "Si", "C", "C", "C", "C", "Si", "Si", "Si", "Si", "C", "C", "C", "C", "Si", "Si", "Si", "Si", "C", "C", "C", "C", "Si", "Si", "Si", "Si", "C", "C", "C", "C", "Si", "Si", "Si", "Si", "C", "C", "C", "C", "Si", "Si", "Si", "Si", "C", "C", "C", "C", "Si", "Si", "Si", "Si", "C", "C", "C", "C", "Ge", "Ge", "Ni", "Ni", "Ni", "Ge", "Ni", "Ge", "Ni", "Ge", "Ni", "Ge", "Ge", "Ni", "Ge", "Ni", "Ni", "Ge", "Ni", "Ge", "Ge", "Ni", "Ge", "Ni"], "cartesian_positions_angstrom": [[-0.689, 5.34, -14.314], [2.73, 4.741, -14.3], [0.118, 0.652, -14.266], [2.12, 2.467, -14.3], [-1.683, 3.842, -12.777], [0.985, 4.688, -12.774], [0.708, 7.088, -12.7], [0.249, 2.524, -12.691], [-1.43, 6.138, -11.952], [1.484, 4.458, -10.502], [-1.54, 4.36, -10.433], [-0.006, 1.794, -10.355], [3.107, 1.793, -10.341], [3.046, 3.579, -9.813], [-1.538, 6.19, -9.782], [1.532, 6.204, -9.739], [0.001, 3.55, -9.731], [3.062, 3.563, -7.891], [1.538, 6.209, -7.865], [-0.001, 3.552, -7.862], [-1.537, 6.2, -7.873], [4.607, 2.668, -7.265], [1.541, 2.655, -7.261], [-1.54, 2.662, -7.243], [-0.001, 5.326, -7.242], [-1.54, 2.662, -5.35], [-0.002, 5.327, -5.348], [-0.003, 0.002, -5.357], [1.541, 2.661, -5.355], [1.536, 6.218, -4.726], [1.536, 0.886, -4.726], [3.075, 3.551, -4.725], [0.0, 3.549, -4.726], [1.538, 6.217, -2.831], [1.538, 0.888, -2.831], [3.077, 3.553, -2.831], [0.0, 3.553, -2.831], [0.0, 7.105, -2.204], [0.0, 1.776, -2.204], [1.538, 4.441, -2.204], [-1.538, 4.441, -2.204], [0.0, 7.105, -0.317], [0.0, 1.776, -0.317], [1.538, 4.441, -0.317], [-1.538, 4.441, -0.317], [-1.538, 2.664, 0.307], [0.0, 5.329, 0.307], [0.0, 0.0, 0.307], [1.538, 2.664, 0.307], [-1.538, 2.664, 2.2], [0.0, 5.329, 2.2], [0.0, 0.0, 2.2], [1.538, 2.664, 2.2], [0.0, 7.105, 2.831], [0.0, 1.776, 2.831], [1.538, 4.441, 2.831], [-1.538, 4.441, 2.831], [-0.002, 7.103, 4.725], [-0.001, 1.774, 4.727], [1.536, 4.44, 4.727], [-1.54, 4.44, 4.725], [1.537, 6.218, 5.348], [1.539, 0.886, 5.348], [3.075, 3.55, 5.348], [-0.002, 3.552, 5.348], [3.074, 3.548, 7.245], [-0.004, 3.552, 7.245], [-1.539, 6.212, 7.245], [1.535, 6.218, 7.246], [3.071, 5.324, 7.856], [1.532, 2.659, 7.857], [0.001, 0.004, 7.866], [0.004, 5.327, 7.866], [3.044, 5.327, 9.757], [1.521, 2.636, 9.76], [-3.058, 5.325, 9.786], [0.008, 5.345, 9.787], [-0.017, 3.533, 10.342], [3.053, 3.547, 10.342], [1.546, 6.229, 10.385], [-1.523, 6.214, 10.39], [2.939, 3.047, 12.233], [-0.51, 3.682, 12.234], [1.793, 6.828, 12.314], [-0.886, 6.135, 12.324], [1.124, 2.944, 13.858], [0.832, 5.37, 13.773], [3.119, 4.823, 13.863], [0.447, 0.687, 13.782], [1.83, 6.909, 15.433], [2.866, 3.085, 15.523], [-0.786, 6.114, 15.412], [-0.508, 3.597, 15.522], [0.544, 0.629, 17.121], [3.075, 4.787, 17.194], [0.809, 5.474, 17.12], [1.071, 2.932, 17.182], [1.812, 6.916, 18.81], [2.841, 3.056, 18.844], [-0.789, 6.099, 18.822], [-0.533, 3.598, 18.842], [0.507, 0.624, 20.486], [3.074, 4.785, 20.498], [0.807, 5.46, 20.504], [1.072, 2.923, 20.512]]}}], "notes_on_the_results": {"notes": ["the search could add or remove atoms at the chemical potentials given, as if from a reservoir, and the interface energy includes what that gained; had the two crystals been their only source, with pure elements left over, the same cells would give 2.06 J/m², or less if those elements reacted in turn"]}, "run_times": ["structure search with the learned potential PET-MAD, 2 runs (105 to 217 atoms): 591 to 1,437 s each on 16 vCPUs (AMD EPYC).", "r²SCAN relaxation in our DFT code, 2 runs (105 to 217 atoms): 128 to 387 s each on 16 vCPUs (AMD EPYC).", "r²SCAN single point in our DFT code (217 atoms): 2,387 s on 16 vCPUs (AMD EPYC).", "r²SCAN single point in our DFT code (105 atoms): 59 s on 16 vCPUs (AMD EPYC)."]}